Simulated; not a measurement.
{"material": "amorphous Y₃₈Zn₃₆Si₂₆ oxide", "family": "silicate glasses and oxynitrides", "design": {"base": "Si", "second": "Zn", "second_percent": 36, "third": "Y", "third_percent": 38, "fourth": null, "fourth_percent": 0, "nitrogen": 0}, "nominal_atomic_percent": {"O": 59.18, "Si": 10.61, "Y": 15.51, "Zn": 14.69}, "method": "One cell of this glass, which learned potentials quenched from the melt and DFT then relaxed. One cell's values scatter about the glass's. Springs kept the hot anions from pairing. So fast a quench leaves more disorder than a real glass has, and the composition may really crystallise or unmix. VASP then calculated the cells in r²SCAN+rVV10 at one k-point, without spin. A cell counts as relaxed if no force is over 0.15 eV/Å. A learned potential proposes how the ions follow a strain or a field, and directions in which it slides are pinned. That can leave one cell's modulus a fifth too high. The moduli are Voigt's averages, an upper bound. Neighbours are counted within 1.32 times the cation's usual distance to its three nearest anions, and their means are over the cations. The mean bond length averages each kind of bond's median. The formation energy is from the elements' crystals and molecules, whose runs had their own cutoff and k-meshes, with no correction. The electrons' responses are plain r²SCAN's. The spectrum is of independent electrons on a finer mesh, with the empty bands raised by HSE06's shift. Tauc's line is fitted where α is 30,000 to 200,000 per cm, and no gap is given where it ends well below the cells' lowest transitions. The index is at 633 nm, from ε∞ in a finite field, with that spectrum's dispersion.", "check_against_measurements": {"summary": "Against measurements on dense films and bulk glasses of oxides and oxynitrides, this method's mean error, and its root-mean-square error in a change, were: density 1% low and 5% (45 cases); Young's modulus 18% low and 21% (29 cases); index 1% high and 3% (34 cases); dielectric constant κ 3% low and 37% (76 cases); Tauc gap 13% low and 23% (31 cases, and 1 with no value). Over amorphous materials of all sorts, they were 1% high and 2% for 50 bond lengths, and 1% high and 13% for 53 coordination numbers. No formation energy or thermal conductivity was compared.", "properties": {"density": {"bar": "met", "least_change_taken_as_resolved": "12%"}, "Young's modulus": {"bar": "missed, with an error in a change of 21% (23% among films), against a bar of 11% and 64% for predicting no change", "least_change_taken_as_resolved": "26%"}, "refractive index": {"bar": "missed, with an error in a change of 4.1% among films, against a bar of 3.5% and 19% for predicting no change", "least_change_taken_as_resolved": "7%"}, "dielectric constant κ": {"bar": "missed, with an error in a change of 37% (45% among films), against a bar of 15% and 90% for predicting no change", "least_change_taken_as_resolved": "57%"}, "Tauc gap": {"bar": "missed, with an error in a change of 23%, against a bar of 9% and 39% for predicting no change", "least_change_taken_as_resolved": "26%"}, "mean bond length": {"bar": "missed, with an error in a change of 2.7% among films, against a bar of 2% and 22% for predicting no change", "least_change_taken_as_resolved": "4%"}, "mean coordination number": {"bar": "missed, with an error in a change of 13% (15% among films), against a bar of 10% and 69% for predicting no change", "least_change_taken_as_resolved": "17%"}}}, "atoms_in_the_cell": {"O": 61, "Si": 11, "Y": 16, "Zn": 15}, "density_g_per_cm3": 4.536, "youngs_modulus_gpa": 86.634, "mean_coordination": 5.0, "mean_bond_length_angstrom": 2.076, "formation_energy_ev_per_atom": -2.926, "static_dielectric_constant": 12.528, "refractive_index": 1.837, "tauc_gap_ev": 4.475, "bulk_modulus_gpa": 89.521, "shear_modulus_gpa": 32.357, "electronic_dielectric_constant": 3.294, "hse06_gap_between_levels_at_gamma_ev": 4.459, "failures": [], "structure_from_the_learned_potential": {"cubic_cell_side_angstrom": 11.101, "positions_angstrom": {"O": [[6.047, 9.085, 9.637], [1.232, 2.975, 11.046], [2.597, 9.819, 9.745], [2.473, 1.966, 9.012], [8.091, 2.065, 6.847], [4.847, 5.977, 3.084], [1.526, 4.35, 8.839], [8.901, 9.911, 7.962], [6.468, 7.599, 7.362], [8.959, 8.737, 2.462], [10.979, 2.928, 2.354], [6.714, 4.562, 10.435], [5.061, 0.364, 10.578], [8.134, 2.718, 0.896], [6.084, 3.123, 5.052], [4.966, 6.299, 8.931], [4.511, 3.519, 7.35], [7.483, 6.251, 2.391], [6.973, 6.029, 4.893], [8.547, 8.028, 11.019], [9.149, 6.891, 8.362], [8.758, 1.393, 3.821], [6.476, 0.361, 4.992], [0.222, 8.539, 9.593], [1.523, 6.775, 7.534], [0.601, 5.97, 0.263], [1.791, 5.446, 4.916], [5.564, 3.349, 1.628], [0.016, 9.326, 4.004], [7.268, 4.46, 7.655], [2.494, 4.769, 1.815], [1.424, 1.268, 3.903], [1.903, 7.234, 2.38], [8.588, 10.02, 4.751], [7.474, 10.858, 10.759], [3.794, 3.869, 10.349], [6.033, 8.193, 3.472], [8.266, 2.75, 9.413], [6.263, 0.318, 8.268], [10.314, 5.985, 2.624], [1.383, 3.035, 6.247], [2.273, 8.216, 5.328], [10.124, 0.292, 0.599], [9.512, 7.581, 4.866], [0.336, 0.048, 9.196], [1.464, 9.467, 7.387], [4.461, 6.077, 6.295], [3.701, 0.648, 5.927], [3.159, 6.604, 0.172], [9.312, 4.858, 10.833], [5.9, 7.107, 0.292], [3.164, 10.109, 3.657], [2.373, 0.739, 0.758], [3.78, 8.208, 7.617], [9.385, 4.099, 4.779], [4.463, 9.158, 1.295], [10.828, 0.866, 6.252], [7.178, 10.897, 2.484], [10.0, 3.717, 7.785], [4.64, 1.076, 2.58], [3.383, 3.247, 3.895]], "Si": [[6.353, 6.589, 3.511], [1.152, 9.729, 9.018], [8.433, 3.341, 7.876], [7.705, 0.116, 3.97], [6.241, 10.697, 9.68], [2.275, 8.079, 6.94], [4.967, 7.058, 7.473], [9.548, 8.955, 3.919], [1.951, 6.162, 1.125], [2.329, 3.364, 9.888], [8.133, 3.728, 10.728]], "Y": [[0.568, 6.958, 4.133], [7.243, 6.764, 9.633], [9.455, 9.924, 10.168], [2.596, 4.784, 6.862], [10.847, 2.528, 4.654], [6.287, 1.366, 1.084], [0.451, 2.141, 7.961], [5.562, 1.614, 6.747], [3.808, 8.168, 3.166], [6.881, 8.83, 1.365], [8.441, 8.138, 6.803], [11.025, 6.182, 9.207], [2.133, 2.495, 2.121], [4.94, 5.174, 0.774], [4.161, 8.257, 10.357], [1.514, 10.532, 5.092]], "Zn": [[3.514, 10.752, 1.771], [5.272, 4.225, 8.953], [6.017, 4.782, 6.118], [2.742, 2.12, 5.255], [3.247, 0.559, 10.056], [5.204, 2.919, 3.394], [3.181, 5.116, 3.707], [4.658, 0.119, 4.269], [9.089, 0.349, 6.944], [7.934, 2.941, 4.913], [0.631, 0.979, 11.078], [8.799, 5.655, 3.92], [9.249, 7.012, 1.404], [10.655, 4.506, 1.258], [9.556, 1.661, 1.784]]}}, "structure_relaxed_by_dft": {"cubic_cell_side_angstrom": 11.052, "positions_angstrom": {"O": [[5.998, 9.054, 9.559], [1.205, 2.963, 11.002], [2.572, 9.768, 9.678], [2.446, 1.956, 8.953], [8.165, 2.119, 6.842], [4.818, 5.959, 3.081], [1.55, 4.348, 8.807], [8.893, 9.833, 7.924], [6.422, 7.584, 7.305], [8.896, 8.667, 2.405], [10.974, 2.892, 2.36], [6.667, 4.538, 10.409], [5.053, 0.42, 10.454], [8.089, 2.708, 0.937], [6.107, 3.112, 5.067], [4.906, 6.266, 8.859], [4.495, 3.511, 7.324], [7.432, 6.151, 2.356], [6.963, 6.019, 4.883], [8.486, 7.961, 10.936], [9.081, 6.846, 8.291], [8.709, 1.402, 3.807], [6.436, 0.365, 4.986], [0.2, 8.488, 9.548], [1.489, 6.733, 7.48], [0.6, 5.928, 0.23], [1.724, 5.378, 4.886], [5.544, 3.34, 1.649], [0.011, 9.298, 3.94], [7.233, 4.481, 7.67], [2.484, 4.743, 1.811], [1.466, 1.272, 3.902], [1.899, 7.212, 2.346], [8.539, 9.969, 4.7], [7.43, 10.774, 10.744], [3.792, 3.812, 10.336], [6.026, 8.16, 3.437], [8.238, 2.744, 9.405], [6.377, 0.337, 8.204], [10.278, 5.93, 2.577], [1.373, 3.02, 6.256], [2.242, 8.162, 5.275], [10.062, 0.256, 0.632], [9.474, 7.539, 4.807], [0.313, 0.059, 9.158], [1.416, 9.427, 7.333], [4.43, 6.069, 6.213], [3.692, 0.614, 5.961], [3.156, 6.556, 0.142], [9.257, 4.856, 10.818], [5.866, 7.085, 0.276], [3.137, 10.061, 3.647], [2.36, 0.743, 0.74], [3.738, 8.193, 7.56], [9.401, 4.122, 4.823], [4.442, 9.126, 1.269], [10.801, 0.859, 6.22], [7.113, 10.86, 2.471], [9.989, 3.846, 7.892], [4.559, 1.1, 2.573], [3.404, 3.258, 3.953]], "Si": [[6.334, 6.554, 3.492], [1.117, 9.682, 8.969], [8.428, 3.39, 7.89], [7.657, 0.125, 3.952], [6.241, 10.656, 9.607], [2.232, 8.04, 6.888], [4.922, 7.043, 7.409], [9.497, 8.912, 3.855], [1.944, 6.132, 1.098], [2.322, 3.346, 9.853], [8.083, 3.719, 10.723]], "Y": [[0.554, 6.917, 4.087], [7.194, 6.735, 9.548], [9.416, 9.843, 10.137], [2.586, 4.764, 6.828], [10.844, 2.546, 4.634], [6.229, 1.361, 1.079], [0.42, 2.146, 7.95], [5.538, 1.605, 6.736], [3.797, 8.132, 3.152], [6.844, 8.814, 1.312], [8.398, 8.091, 6.725], [10.922, 6.065, 9.126], [2.21, 2.474, 2.133], [4.928, 5.166, 0.795], [4.126, 8.218, 10.286], [1.469, 10.484, 5.076]], "Zn": [[3.461, 10.689, 1.768], [5.25, 4.203, 8.935], [5.998, 4.776, 6.108], [2.743, 2.093, 5.278], [3.221, 0.547, 9.989], [5.214, 2.916, 3.421], [3.16, 5.11, 3.707], [4.616, 0.114, 4.268], [9.053, 0.339, 6.93], [7.953, 2.95, 4.919], [0.601, 0.976, 0.007], [8.775, 5.61, 3.87], [9.179, 6.908, 1.343], [10.661, 4.44, 1.228], [9.516, 1.641, 1.809]]}}, "run_times": ["melt and quench on the learned potential PET-MAD-S 1.6 (with VASP's single points, to correct its pressure), 6 runs (100 to 103 atoms): 8,020 to 12,089 s each on 4 vCPUs (AMD EPYC).", "r²SCAN+rVV10 relaxation in VASP, 6 runs (100 to 103 atoms): 512 to 2,275 s each on 16 vCPUs (AMD EPYC, Intel Xeon).", "r²SCAN response to a field in VASP, 4 runs (103 atoms): 1,211 to 3,146 s each on 16 vCPUs (AMD EPYC, Intel Xeon).", "r²SCAN+rVV10 force constants in VASP, 4 runs (103 atoms): 1,315 to 1,425 s each on 16 vCPUs (AMD EPYC, Intel Xeon).", "r²SCAN+rVV10 elastic constants in VASP, 6 runs (100 to 103 atoms): 2,186 to 2,808 s each on 16 vCPUs (AMD EPYC).", "HSE06 levels in VASP, 4 runs (103 atoms): 202 to 441 s each on 16 vCPUs (AMD EPYC, Intel Xeon).", "r²SCAN optical spectrum in VASP, 4 runs (103 atoms): 821 to 1,293 s each on 16 vCPUs (AMD EPYC)."]}